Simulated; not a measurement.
{"formula": "RbSmSe2", "space_group": "R-3m", "property": "band gap under pressure", "method": {"name": "r²SCAN+rVV10, from cells of slightly less and more volume with the shape and atoms relaxed, at 0 K", "program": "our DFT code", "known_error": "In our tests of r²SCAN on nine mostly stiff crystals without moments, the gap's dE/d ln V was on average 1.0 eV from the measured one and its dE/dP 7 meV per GPa, though a soft crystal's error per GPa can be many times that; none of those tests used our PAW files with 4f in the core."}, "notes": ["With 4f held in the core, the band edges are those of the other electrons, and the real crystal may have a 4f level between them.", "The remaining notes are on the crystal's structure and ground state.", "Sm is calculated as trivalent, with its 4f electrons held in the core, so their moment and levels are left out. Its PAW file is pslibrary's, regenerated with an added f projector that was set by agreement with VASP.", "Sm's empty 4f level may really lie below the conduction band, and narrow the gap.", "The gap in r²SCAN+rVV10 is usually too narrow, unless a real 4f level lies inside it."], "structure": {"cell": {"a": 4.277, "c": 23.718}, "sites": [["Rb", "3a", 0, 0, 0], ["Sm", "3b", 0, 0, 0.5], ["Se", "6c", 0, 0, 0.2337]], "relaxed_in": "r²SCAN+rVV10", "starting_structure": "a measured one from the Crystallography Open Database"}, "values": {"gap_slope_with_pressure_meV_per_GPa": -53.3, "gap_slope_with_log_volume_eV": 2.13, "least_direct_gap_slope_with_log_volume_eV": 2.24, "hydrostatic_bulk_modulus_GPa": 40.0}, "ground_state": {"method": "r²SCAN+rVV10", "program": "our DFT code", "energy_above_hull_meV_per_atom": 0, "band_gap_eV": 2.18, "magnetic_order_without_4f_moments": "none"}, "notes_on_the_results": {"notes": ["With 2% less and more volume (steps of 0.02 in ln V), and the shape and atoms relaxed, the pressure changes by +0.83 and −0.76 GPa, which is a bulk modulus of 40.0 GPa. Each 1% of volume changes a by 0.32% and c by 0.37%.", "The r²SCAN+rVV10 gap changes by −44 meV when squeezed and by +41 meV when stretched, so dE/d ln V is 2.13 eV and dE/dP is −53.3 meV per GPa.", "The least direct gap changes by −46 meV when squeezed and by +43 meV when stretched, so its dE/d ln V is 2.24 eV and its dE/dP is −56.0 meV per GPa."]}, "run_times": {"this_property": ["Our DFT code, r²SCAN+rVV10 relaxation in a fixed cell, 5 runs (4 atoms, 392 k-points): from 10 s (1 step) to 18 s (3 steps) on 4 vCPUs (AMD EPYC), summing to 68 s.", "Our DFT code, r²SCAN+rVV10 single point with band energies, 3 runs (4 atoms, 81 k-points, bands at 39 k-points): 8 to 9 s each on 4 vCPUs (AMD EPYC), summing to 26 s.", "Together these used 6.3 vCPU-minutes."]}}